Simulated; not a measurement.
{"material": "amorphous Zn₀.₇Sc₀.₃O₁.₁₅ on 4H-SiC", "family": "amorphous insulators on GaN and silicon carbide", "design": {"channel": "4H-SiC", "host": "Zn", "guest": "Sc", "share": 0.3, "nitrogen": 0}, "what": "one periodic stack of amorphous Zn₀.₇Sc₀.₃O₁.₁₅ and 4H-SiC(0001), with two interfaces", "formula": "Sc16Zn38C120H24O74Si120", "method": "Quenched from the melt with the learned potential PET-MAD, and partly relaxed in r²SCAN with the channel's inner planes held. The barriers use this stack's line-up, HSE06 edges for the channel, and dielectric-dependent PBE0 edges for the vibrating glass. The channel is two mirrored halves, whose backs are capped with hydrogen and face each other across a gap.", "check_against_measurements": {"summary": "Barriers for holes were compared with 18 photoemission values from three groups, mostly of simple oxides on GaN. A change of insulator within one group's values was 0.63 eV off, against 1.03 eV for predicting no change, but among the metal oxides alone it was hardly better than predicting no change. Barriers for electrons failed the same check (1.6 eV off, no better than no change), and oxynitrides, the interface's own dipole and the other properties are unchecked.", "properties": {"barrier for holes": {"bar": "missed, with an error in a change of 0.63 eV, where 0.5 was allowed and predicting no change gives 1.03", "least_change_taken_as_resolved": "0.65 eV"}}, "failed": {"barrier for electrons": "an error in a change of 1.63 eV, against a bar of 0.50 and 1.60 for predicting no change"}}, "known_limit": "Against 12 measured cases on GaN and SiC, ten of this method's conduction edges were within about 0.8 eV, as often high as low. MgO's was about 3 eV too low, and that of an oxide of Al and Ti 1.5 eV too high. So a change in the barrier for electrons between insulators was no better than predicting none.", "caveats": ["By our own rule, a cell is partly crystallised if its cations' strongest Bragg peak is over half a perfect crystal's. Glassy ones have 0.15 to 0.4 of it, and some lie between.", "The hybrid's gaps of these glasses can miss those of real films by about 2 eV either way. Silica's is 9.9 eV against a measured 8.9 (Afanas'ev and Stesmans, 2000), and MgO's barriers on GaN are 2.3 eV for holes and 0.1 for electrons, against a measured 1.2 and 2.8 (Supardan and colleagues, 2019)."], "quench_ps": 14.4, "partly_crystallised": false, "strongest_bragg_peak_of_the_cations": 0.199, "barriers_ev": {"electrons": -0.759, "holes": 1.619}, "r2scan_gap_at_one_k_point_ev": 1.758, "largest_force_left_ev_angstrom": 0.042, "structure_from_learned_potential": {"lattice_angstrom": [[9.228, 5.328, 0.0], [-9.228, 5.328, 0.0], [0.0, 0.0, 45.818]], "sites_fractional": [["Si", 0.9967, 0.4954, 0.598], ["Si", 0.1631, 0.829, 0.5983], ["Si", 0.9998, 0.9975, 0.5975], ["Si", 0.1674, 0.3327, 0.5983], ["Si", 0.3304, 0.6657, 0.5985], ["Si", 0.3333, 0.1642, 0.5989], ["Si", 0.497, 0.4961, 0.5975], ["Si", 0.6677, 0.8304, 0.5983], ["Si", 0.4991, 0.9977, 0.5983], ["Si", 0.6646, 0.3298, 0.598], ["Si", 0.831, 0.6616, 0.598], ["Si", 0.8335, 0.1624, 0.5975], ["C", 0.1643, 0.6638, 0.5847], ["C", 0.3317, 0.9966, 0.5851], ["C", 0.1676, 0.1655, 0.5847], ["C", 0.3324, 0.5003, 0.5846], ["C", 0.4992, 0.8314, 0.5852], ["C", 0.4983, 0.3302, 0.5844], ["C", 0.6653, 0.6629, 0.5845], ["C", 0.833, 0.9965, 0.5839], ["C", 0.6655, 0.1634, 0.5847], ["C", 0.8309, 0.4961, 0.5842], ["C", 0.9979, 0.8295, 0.5845], ["C", 0.9998, 0.3307, 0.5844], ["Si", 0.1663, 0.6662, 0.5433], ["Si", 0.333, 0.9995, 0.5435], ["Si", 0.167, 0.1667, 0.5434], ["Si", 0.333, 0.5002, 0.5432], ["Si", 0.4998, 0.833, 0.5435], ["Si", 0.4996, 0.3327, 0.5432], ["Si", 0.6665, 0.6661, 0.5432], ["Si", 0.8332, 0.9993, 0.543], ["Si", 0.6663, 0.166, 0.5433], ["Si", 0.8328, 0.4993, 0.5431], ["Si", 0.9995, 0.8326, 0.5432], ["Si", 0.0, 0.3329, 0.5432], ["C", 0.1667, 0.5, 0.5295], ["C", 0.3333, 0.8333, 0.5295], ["C", 0.1667, 1.0, 0.5295], ["C", 0.3333, 0.3333, 0.5295], ["C", 0.5, 0.6667, 0.5295], ["C", 0.5, 0.1667, 0.5295], ["C", 0.6667, 0.5, 0.5295], ["C", 0.8333, 0.8333, 0.5295], ["C", 0.6667, 1.0, 0.5295], ["C", 0.8333, 0.3333, 0.5295], ["C", 0.0, 0.6667, 0.5295], ["C", 0.0, 0.1667, 0.5295], ["Si", 0.1667, 0.5, 0.4882], ["Si", 0.3333, 0.8333, 0.4882], ["Si", 0.1667, 1.0, 0.4882], ["Si", 0.3333, 0.3333, 0.4882], ["Si", 0.5, 0.6667, 0.4882], ["Si", 0.5, 0.1667, 0.4882], ["Si", 0.6667, 0.5, 0.4882], ["Si", 0.8333, 0.8333, 0.4882], ["Si", 0.6667, 1.0, 0.4882], ["Si", 0.8333, 0.3333, 0.4882], ["Si", 0.0, 0.6667, 0.4882], ["Si", 0.0, 0.1667, 0.4882], ["C", 0.1667, 0.6667, 0.4744], ["C", 0.3333, 0.0, 0.4744], ["C", 0.1667, 0.1667, 0.4744], ["C", 0.3333, 0.5, 0.4744], ["C", 0.5, 0.8333, 0.4744], ["C", 0.5, 0.3333, 0.4744], ["C", 0.6667, 0.6667, 0.4744], ["C", 0.8333, 0.0, 0.4744], ["C", 0.6667, 0.1667, 0.4744], ["C", 0.8333, 0.5, 0.4744], ["C", 0.0, 0.8333, 0.4744], ["C", 0.0, 0.3333, 0.4744], ["Si", 0.1667, 0.6667, 0.4332], ["Si", 0.3333, 0.0, 0.4332], ["Si", 0.1667, 0.1667, 0.4332], ["Si", 0.3333, 0.5, 0.4332], ["Si", 0.5, 0.8333, 0.4332], ["Si", 0.5, 0.3333, 0.4332], ["Si", 0.6667, 0.6667, 0.4332], ["Si", 0.8333, 0.0, 0.4332], ["Si", 0.6667, 0.1667, 0.4332], ["Si", 0.8333, 0.5, 0.4332], ["Si", 0.0, 0.8333, 0.4332], ["Si", 0.0, 0.3333, 0.4332], ["C", 1.0, 0.5, 0.4196], ["C", 0.1667, 0.8333, 0.4196], ["C", 0.0, 0.0, 0.4196], ["C", 0.1667, 0.3333, 0.4196], ["C", 0.3333, 0.6667, 0.4196], ["C", 0.3333, 0.1667, 0.4196], ["C", 0.5, 0.5, 0.4196], ["C", 0.6667, 0.8333, 0.4196], ["C", 0.5, 1.0, 0.4196], ["C", 0.6667, 0.3333, 0.4196], ["C", 0.8333, 0.6667, 0.4196], ["C", 0.8333, 0.1667, 0.4196], ["Si", 1.0, 0.5, 0.3783], ["Si", 0.1667, 0.8333, 0.3783], ["Si", 0.0, 0.0, 0.3783], ["Si", 0.1667, 0.3333, 0.3783], ["Si", 0.3333, 0.6667, 0.3783], ["Si", 0.3333, 0.1667, 0.3783], ["Si", 0.5, 0.5, 0.3783], ["Si", 0.6667, 0.8333, 0.3783], ["Si", 0.5, 1.0, 0.3783], ["Si", 0.6667, 0.3333, 0.3783], ["Si", 0.8333, 0.6667, 0.3783], ["Si", 0.8333, 0.1667, 0.3783], ["C", 0.1667, 0.6667, 0.3645], ["C", 0.3333, 0.0, 0.3645], ["C", 0.1667, 0.1667, 0.3645], ["C", 0.3333, 0.5, 0.3645], ["C", 0.5, 0.8333, 0.3645], ["C", 0.5, 0.3333, 0.3645], ["C", 0.6667, 0.6667, 0.3645], ["C", 0.8333, 0.0, 0.3645], ["C", 0.6667, 0.1667, 0.3645], ["C", 0.8333, 0.5, 0.3645], ["C", 0.0, 0.8333, 0.3645], ["C", 0.0, 0.3333, 0.3645], ["H", 0.1667, 0.6667, 0.3412], ["H", 0.3333, 0.0, 0.3412], ["H", 0.1667, 0.1667, 0.3412], ["H", 0.3333, 0.5, 0.3412], ["H", 0.5, 0.8333, 0.3412], ["H", 0.5, 0.3333, 0.3412], ["H", 0.6667, 0.6667, 0.3412], ["H", 0.8333, 0.0, 0.3412], ["H", 0.6667, 0.1667, 0.3412], ["H", 0.8333, 0.5, 0.3412], ["H", 0.0, 0.8333, 0.3412], ["H", 0.0, 0.3333, 0.3412], ["Si", 0.0014, 0.5062, 0.0007], ["Si", 0.1667, 0.8383, 0.9998], ["Si", 0.0007, 0.0047, 0.999], ["Si", 0.1685, 0.3385, 0.9998], ["Si", 0.3366, 0.6726, 0.0002], ["Si", 0.332, 0.1694, 1.0], ["Si", 0.5046, 0.5072, 0.9992], ["Si", 0.6688, 0.8396, 0.9995], ["Si", 0.5019, 0.0056, 0.0002], ["Si", 0.668, 0.337, 0.999], ["Si", 0.8332, 0.6716, 0.9999], ["Si", 0.8374, 0.1737, 0.9994], ["C", 0.1686, 0.6716, 0.0136], ["C", 0.3342, 0.0039, 0.0136], ["C", 0.1667, 0.1709, 0.0136], ["C", 0.3362, 0.5046, 0.0132], ["C", 0.5026, 0.8386, 0.0137], ["C", 0.501, 0.3374, 0.0128], ["C", 0.6678, 0.6727, 0.0136], ["C", 0.8342, 0.0051, 0.0133], ["C", 0.6692, 0.1715, 0.0132], ["C", 0.8335, 0.504, 0.0134], ["C", 0.0003, 0.8375, 0.0133], ["C", 0.0024, 0.3391, 0.0136], ["Si", 0.167, 0.6675, 0.0549], ["Si", 0.3334, 0.0006, 0.0548], ["Si", 0.1665, 0.1673, 0.0547], ["Si", 0.3339, 0.5006, 0.0547], ["Si", 0.5007, 0.8343, 0.0549], ["Si", 0.5002, 0.3341, 0.0545], ["Si", 0.6667, 0.6678, 0.0548], ["Si", 0.8333, 0.0007, 0.0546], ["Si", 0.6672, 0.1675, 0.0547], ["Si", 0.8332, 0.5006, 0.0548], ["Si", 1.0, 0.8341, 0.0546], ["Si", 0.0003, 0.3341, 0.0549], ["C", 0.1667, 0.5, 0.0686], ["C", 0.3333, 0.8333, 0.0686], ["C", 0.1667, 1.0, 0.0686], ["C", 0.3333, 0.3333, 0.0686], ["C", 0.5, 0.6667, 0.0686], ["C", 0.5, 0.1667, 0.0686], ["C", 0.6667, 0.5, 0.0686], ["C", 0.8333, 0.8333, 0.0686], ["C", 0.6667, 1.0, 0.0686], ["C", 0.8333, 0.3333, 0.0686], ["C", 0.0, 0.6667, 0.0686], ["C", 0.0, 0.1667, 0.0686], ["Si", 0.1667, 0.5, 0.1099], ["Si", 0.3333, 0.8333, 0.1099], ["Si", 0.1667, 1.0, 0.1099], ["Si", 0.3333, 0.3333, 0.1099], ["Si", 0.5, 0.6667, 0.1099], ["Si", 0.5, 0.1667, 0.1099], ["Si", 0.6667, 0.5, 0.1099], ["Si", 0.8333, 0.8333, 0.1099], ["Si", 0.6667, 1.0, 0.1099], ["Si", 0.8333, 0.3333, 0.1099], ["Si", 0.0, 0.6667, 0.1099], ["Si", 0.0, 0.1667, 0.1099], ["C", 0.1667, 0.6667, 0.1237], ["C", 0.3333, 0.0, 0.1237], ["C", 0.1667, 0.1667, 0.1237], ["C", 0.3333, 0.5, 0.1237], ["C", 0.5, 0.8333, 0.1237], ["C", 0.5, 0.3333, 0.1237], ["C", 0.6667, 0.6667, 0.1237], ["C", 0.8333, 0.0, 0.1237], ["C", 0.6667, 0.1667, 0.1237], ["C", 0.8333, 0.5, 0.1237], ["C", 0.0, 0.8333, 0.1237], ["C", 0.0, 0.3333, 0.1237], ["Si", 0.1667, 0.6667, 0.1649], ["Si", 0.3333, 0.0, 0.1649], ["Si", 0.1667, 0.1667, 0.1649], ["Si", 0.3333, 0.5, 0.1649], ["Si", 0.5, 0.8333, 0.1649], ["Si", 0.5, 0.3333, 0.1649], ["Si", 0.6667, 0.6667, 0.1649], ["Si", 0.8333, 0.0, 0.1649], ["Si", 0.6667, 0.1667, 0.1649], ["Si", 0.8333, 0.5, 0.1649], ["Si", 0.0, 0.8333, 0.1649], ["Si", 0.0, 0.3333, 0.1649], ["C", 1.0, 0.5, 0.1785], ["C", 0.1667, 0.8333, 0.1785], ["C", 0.0, 0.0, 0.1785], ["C", 0.1667, 0.3333, 0.1785], ["C", 0.3333, 0.6667, 0.1785], ["C", 0.3333, 0.1667, 0.1785], ["C", 0.5, 0.5, 0.1785], ["C", 0.6667, 0.8333, 0.1785], ["C", 0.5, 1.0, 0.1785], ["C", 0.6667, 0.3333, 0.1785], ["C", 0.8333, 0.6667, 0.1785], ["C", 0.8333, 0.1667, 0.1785], ["Si", 1.0, 0.5, 0.2198], ["Si", 0.1667, 0.8333, 0.2198], ["Si", 0.0, 0.0, 0.2198], ["Si", 0.1667, 0.3333, 0.2198], ["Si", 0.3333, 0.6667, 0.2198], ["Si", 0.3333, 0.1667, 0.2198], ["Si", 0.5, 0.5, 0.2198], ["Si", 0.6667, 0.8333, 0.2198], ["Si", 0.5, 1.0, 0.2198], ["Si", 0.6667, 0.3333, 0.2198], ["Si", 0.8333, 0.6667, 0.2198], ["Si", 0.8333, 0.1667, 0.2198], ["C", 0.1667, 0.6667, 0.2336], ["C", 0.3333, 0.0, 0.2336], ["C", 0.1667, 0.1667, 0.2336], ["C", 0.3333, 0.5, 0.2336], ["C", 0.5, 0.8333, 0.2336], ["C", 0.5, 0.3333, 0.2336], ["C", 0.6667, 0.6667, 0.2336], ["C", 0.8333, 0.0, 0.2336], ["C", 0.6667, 0.1667, 0.2336], ["C", 0.8333, 0.5, 0.2336], ["C", 0.0, 0.8333, 0.2336], ["C", 0.0, 0.3333, 0.2336], ["H", 0.1667, 0.6667, 0.2569], ["H", 0.3333, 0.0, 0.2569], ["H", 0.1667, 0.1667, 0.2569], ["H", 0.3333, 0.5, 0.2569], ["H", 0.5, 0.8333, 0.2569], ["H", 0.5, 0.3333, 0.2569], ["H", 0.6667, 0.6667, 0.2569], ["H", 0.8333, 0.0, 0.2569], ["H", 0.6667, 0.1667, 0.2569], ["H", 0.8333, 0.5, 0.2569], ["H", 0.0, 0.8333, 0.2569], ["H", 0.0, 0.3333, 0.2569], ["Zn", 0.9914, 0.8345, 0.6547], ["O", 0.2661, 0.9361, 0.6951], ["Zn", 0.3442, 0.3435, 0.9462], ["Zn", 0.3292, 0.4987, 0.6579], ["Zn", 0.4013, 0.8994, 0.7204], ["O", 0.4827, 0.0836, 0.7422], ["O", 0.4509, 0.8466, 0.8588], ["O", 0.3194, 0.8526, 0.9171], ["O", 0.9267, 0.3987, 0.8527], ["O", 0.066, 0.727, 0.8699], ["Zn", 0.0514, 0.743, 0.8264], ["O", 0.0029, 0.998, 0.6331], ["Sc", 0.8151, 0.2174, 0.8826], ["O", 0.5108, 0.7025, 0.9086], ["O", 0.589, 0.4474, 0.8475], ["Zn", 0.1794, 0.6832, 0.9432], ["Zn", 0.1185, 0.4884, 0.8295], ["Sc", 0.9273, 0.8073, 0.8876], ["O", 0.1991, 0.6959, 0.8129], ["Zn", 0.8238, 0.5045, 0.941], ["O", 0.158, 0.8277, 0.6345], ["O", 0.0679, 0.4336, 0.788], ["O", 0.7972, 0.8625, 0.9097], ["O", 0.1077, 0.9846, 0.9031], ["Zn", 0.6065, 0.7769, 0.7109], ["Sc", 0.0246, 0.3625, 0.9366], ["O", 0.8341, 0.1544, 0.633], ["Sc", 0.4906, 0.8476, 0.9372], ["O", 0.5986, 0.9285, 0.7961], ["Zn", 0.1599, 0.1844, 0.8898], ["O", 0.2362, 0.724, 0.7366], ["O", 0.3448, 0.3641, 0.9049], ["Zn", 0.7105, 0.0934, 0.7209], ["Sc", 0.8325, 0.4771, 0.6646], ["O", 0.1661, 0.8402, 0.9641], ["O", 0.8437, 0.591, 0.8155], ["Zn", 0.3248, 0.5357, 0.8932], ["O", 0.7966, 0.6161, 0.9078], ["O", 0.0038, 0.5128, 0.9643], ["O", 0.9317, 0.8246, 0.6935], ["Zn", 0.9789, 0.3385, 0.7027], ["O", 0.5023, 0.6573, 0.6796], ["O", 0.7469, 0.0545, 0.8524], ["O", 0.3444, 0.1624, 0.6349], ["Sc", 0.7909, 0.9735, 0.8164], ["O", 0.8529, 0.3685, 0.9142], ["O", 0.7579, 0.9271, 0.7329], ["Zn", 0.6597, 0.6517, 0.6571], ["O", 0.9585, 0.091, 0.7908], ["O", 0.773, 0.8152, 0.8525], ["O", 0.3889, 0.2765, 0.6999], ["Zn", 0.872, 0.3085, 0.7761], ["O", 0.1719, 0.3462, 0.9638], ["Sc", 0.4762, 0.2955, 0.8809], ["O", 0.3007, 0.2844, 0.7967], ["O", 0.9942, 0.0074, 0.9638], ["Zn", 0.3607, 0.4044, 0.8335], ["O", 0.7936, 0.2927, 0.684], ["Zn", 0.5402, 0.1065, 0.7818], ["Zn", 0.2186, 0.2949, 0.7073], ["Sc", 0.648, 0.8704, 0.8801], ["O", 0.2965, 0.2049, 0.8567], ["O", 0.3222, 0.1661, 0.9642], ["Zn", 0.0048, 0.1641, 0.6521], ["O", 0.5663, 0.9505, 0.6939], ["Zn", 0.5143, 0.8294, 0.6572], ["Zn", 0.5776, 0.4215, 0.7175], ["Zn", 0.4037, 0.8288, 0.8147], ["O", 0.4171, 0.0354, 0.8161], ["O", 0.6738, 0.3377, 0.9632], ["O", 0.6693, 0.8435, 0.9627], ["O", 0.3252, 0.669, 0.6352], ["Sc", 0.4333, 0.4696, 0.771], ["O", 0.9894, 0.4954, 0.6334], ["Sc", 0.0714, 0.7817, 0.7162], ["Zn", 0.7972, 0.586, 0.7726], ["Zn", 0.1204, 0.2755, 0.7793], ["O", 0.9854, 0.7103, 0.7586], ["O", 0.8526, 0.1851, 0.9634], ["O", 0.5047, 0.0083, 0.9643], ["Zn", 0.5418, 0.0551, 0.8489], ["O", 0.6619, 0.3245, 0.6339], ["Zn", 0.318, 0.0999, 0.725], ["Sc", 0.6744, 0.6742, 0.9347], ["O", 0.4988, 0.9971, 0.6354], ["Sc", 0.743, 0.3859, 0.8341], ["O", 0.1724, 0.3359, 0.634], ["O", 0.6112, 0.4637, 0.7569], ["Sc", 0.263, 0.005, 0.9319], ["O", 0.4843, 0.6552, 0.7447], ["O", 0.1533, 0.5429, 0.9108], ["O", 0.6684, 0.0276, 0.9122], ["Zn", 0.9462, 0.9898, 0.7142], ["O", 0.0974, 0.9293, 0.8122], ["O", 0.4884, 0.4874, 0.6335], ["Zn", 0.4893, 0.3276, 0.6583], ["O", 0.0108, 0.616, 0.6878], ["O", 0.495, 0.5854, 0.8073], ["Sc", 0.6826, 0.6411, 0.8263], ["Sc", 0.8615, 0.0293, 0.9372], ["O", 0.0238, 0.173, 0.6934], ["O", 0.8292, 0.6574, 0.6343], ["Zn", 0.286, 0.5759, 0.7274], ["Zn", 0.6091, 0.1747, 0.9359], ["O", 0.8699, 0.2533, 0.738], ["Zn", 0.6308, 0.8103, 0.7681], ["O", 0.6657, 0.8219, 0.6338], ["O", 0.5119, 0.515, 0.9631], ["O", 0.3443, 0.6868, 0.9645], ["Zn", 0.27, 0.7933, 0.8773], ["O", 0.6382, 0.2388, 0.8673], ["O", 0.1154, 0.0034, 0.7394], ["O", 0.4483, 0.16, 0.9133], ["O", 0.7107, 0.2732, 0.798], ["O", 0.244, 0.3836, 0.7454], ["Zn", 0.678, 0.1518, 0.6559], ["Zn", 0.2775, 0.107, 0.8191], ["Zn", 0.1276, 0.64, 0.7728], ["Zn", 0.1489, 0.6144, 0.6611], ["O", 0.9864, 0.1984, 0.9064], ["O", 0.782, 0.7943, 0.791], ["O", 0.8193, 0.6645, 0.9643], ["Zn", 0.3201, 0.9916, 0.6558], ["Sc", 0.9971, 0.9228, 0.7768], ["O", 0.1881, 0.4784, 0.69], ["Zn", 0.9896, 0.5314, 0.8865], ["O", 0.2526, 0.4744, 0.8543], ["O", 0.6602, 0.4889, 0.6809]]}, "structure_after_r2scan": {"lattice_angstrom": [[9.228, 5.328, 0.0], [-9.228, 5.328, 0.0], [0.0, 0.0, 45.818]], "sites_fractional": [["Si", 0.9965, 0.4946, 0.5981], ["Si", 0.1637, 0.8283, 0.5982], ["Si", 0.0001, 0.9975, 0.5975], ["Si", 0.1681, 0.3326, 0.5983], ["Si", 0.3306, 0.6651, 0.5989], ["Si", 0.3334, 0.1633, 0.5991], ["Si", 0.497, 0.4955, 0.5976], ["Si", 0.668, 0.8302, 0.5986], ["Si", 0.4997, 0.9966, 0.5986], ["Si", 0.6651, 0.3302, 0.5977], ["Si", 0.8311, 0.661, 0.5979], ["Si", 0.8351, 0.1626, 0.5974], ["C", 0.1646, 0.663, 0.5848], ["C", 0.3324, 0.9962, 0.5853], ["C", 0.168, 0.1653, 0.5848], ["C", 0.3329, 0.5001, 0.5847], ["C", 0.4994, 0.8307, 0.5854], ["C", 0.4983, 0.3298, 0.5845], ["C", 0.6653, 0.6627, 0.5847], ["C", 0.833, 0.9962, 0.5839], ["C", 0.6661, 0.1632, 0.5849], ["C", 0.8314, 0.496, 0.5841], ["C", 0.9982, 0.8292, 0.5845], ["C", 0.0005, 0.3307, 0.5843], ["Si", 0.1663, 0.6659, 0.5434], ["Si", 0.3332, 0.9994, 0.5435], ["Si", 0.1671, 0.1666, 0.5434], ["Si", 0.3331, 0.5003, 0.5433], ["Si", 0.4998, 0.8328, 0.5436], ["Si", 0.4995, 0.3326, 0.5432], ["Si", 0.6665, 0.666, 0.5433], ["Si", 0.8332, 0.9992, 0.5431], ["Si", 0.6664, 0.1659, 0.5433], ["Si", 0.8328, 0.4993, 0.5431], ["Si", 0.9995, 0.8324, 0.5432], ["Si", 0.0002, 0.3329, 0.5432], ["C", 0.1667, 0.5, 0.5295], ["C", 0.3333, 0.8333, 0.5295], ["C", 0.1667, 1.0, 0.5295], ["C", 0.3333, 0.3333, 0.5295], ["C", 0.5, 0.6667, 0.5295], ["C", 0.5, 0.1667, 0.5295], ["C", 0.6667, 0.5, 0.5295], ["C", 0.8333, 0.8333, 0.5295], ["C", 0.6667, 1.0, 0.5295], ["C", 0.8333, 0.3333, 0.5295], ["C", 0.0, 0.6667, 0.5295], ["C", 0.0, 0.1667, 0.5295], ["Si", 0.1667, 0.5, 0.4882], ["Si", 0.3333, 0.8333, 0.4882], ["Si", 0.1667, 1.0, 0.4882], ["Si", 0.3333, 0.3333, 0.4882], ["Si", 0.5, 0.6667, 0.4882], ["Si", 0.5, 0.1667, 0.4882], ["Si", 0.6667, 0.5, 0.4882], ["Si", 0.8333, 0.8333, 0.4882], ["Si", 0.6667, 1.0, 0.4882], ["Si", 0.8333, 0.3333, 0.4882], ["Si", 0.0, 0.6667, 0.4882], ["Si", 0.0, 0.1667, 0.4882], ["C", 0.1667, 0.6667, 0.4744], ["C", 0.3333, 0.0, 0.4744], ["C", 0.1667, 0.1667, 0.4744], ["C", 0.3333, 0.5, 0.4744], ["C", 0.5, 0.8333, 0.4744], ["C", 0.5, 0.3333, 0.4744], ["C", 0.6667, 0.6667, 0.4744], ["C", 0.8333, 0.0, 0.4744], ["C", 0.6667, 0.1667, 0.4744], ["C", 0.8333, 0.5, 0.4744], ["C", 0.0, 0.8333, 0.4744], ["C", 0.0, 0.3333, 0.4744], ["Si", 0.1667, 0.6667, 0.4332], ["Si", 0.3333, 0.0, 0.4332], ["Si", 0.1667, 0.1667, 0.4332], ["Si", 0.3333, 0.5, 0.4332], ["Si", 0.5, 0.8333, 0.4332], ["Si", 0.5, 0.3333, 0.4332], ["Si", 0.6667, 0.6667, 0.4332], ["Si", 0.8333, 0.0, 0.4332], ["Si", 0.6667, 0.1667, 0.4332], ["Si", 0.8333, 0.5, 0.4332], ["Si", 0.0, 0.8333, 0.4332], ["Si", 0.0, 0.3333, 0.4332], ["C", 1.0, 0.5, 0.4196], ["C", 0.1667, 0.8333, 0.4196], ["C", 0.0, 0.0, 0.4196], ["C", 0.1667, 0.3333, 0.4196], ["C", 0.3333, 0.6667, 0.4196], ["C", 0.3333, 0.1667, 0.4196], ["C", 0.5, 0.5, 0.4196], ["C", 0.6667, 0.8333, 0.4196], ["C", 0.5, 1.0, 0.4196], ["C", 0.6667, 0.3333, 0.4196], ["C", 0.8333, 0.6667, 0.4196], ["C", 0.8333, 0.1667, 0.4196], ["Si", 1.0, 0.5, 0.3783], ["Si", 0.1667, 0.8333, 0.3783], ["Si", 0.0, 0.0, 0.3783], ["Si", 0.1667, 0.3333, 0.3783], ["Si", 0.3333, 0.6667, 0.3783], ["Si", 0.3333, 0.1667, 0.3783], ["Si", 0.5, 0.5, 0.3783], ["Si", 0.6667, 0.8333, 0.3783], ["Si", 0.5, 1.0, 0.3783], ["Si", 0.6667, 0.3333, 0.3783], ["Si", 0.8333, 0.6667, 0.3783], ["Si", 0.8333, 0.1667, 0.3783], ["C", 0.1667, 0.6667, 0.3645], ["C", 0.3333, 0.0, 0.3645], ["C", 0.1667, 0.1667, 0.3645], ["C", 0.3333, 0.5, 0.3645], ["C", 0.5, 0.8333, 0.3645], ["C", 0.5, 0.3333, 0.3645], ["C", 0.6667, 0.6667, 0.3645], ["C", 0.8333, 0.0, 0.3645], ["C", 0.6667, 0.1667, 0.3645], ["C", 0.8333, 0.5, 0.3645], ["C", 0.0, 0.8333, 0.3645], ["C", 0.0, 0.3333, 0.3645], ["H", 0.1667, 0.6667, 0.3412], ["H", 0.3333, 0.0, 0.3412], ["H", 0.1667, 0.1667, 0.3412], ["H", 0.3333, 0.5, 0.3412], ["H", 0.5, 0.8333, 0.3412], ["H", 0.5, 0.3333, 0.3412], ["H", 0.6667, 0.6667, 0.3412], ["H", 0.8333, 0.0, 0.3412], ["H", 0.6667, 0.1667, 0.3412], ["H", 0.8333, 0.5, 0.3412], ["H", 0.0, 0.8333, 0.3412], ["H", 0.0, 0.3333, 0.3412], ["Si", 0.0002, 0.5041, 0.0007], ["Si", 0.1657, 0.8359, 1.0], ["Si", 0.0002, 0.0026, 0.9993], ["Si", 0.1677, 0.3365, 0.0], ["Si", 0.3354, 0.6702, 0.0004], ["Si", 0.3311, 0.1672, 0.0001], ["Si", 0.503, 0.5044, 0.9996], ["Si", 0.6676, 0.8369, 0.9998], ["Si", 0.5008, 0.0034, 0.0003], ["Si", 0.6668, 0.3348, 0.9993], ["Si", 0.8325, 0.6694, 0.0], ["Si", 0.836, 0.1711, 0.9996], ["C", 0.1675, 0.6694, 0.0137], ["C", 0.3335, 0.002, 0.0136], ["C", 0.1662, 0.1692, 0.0137], ["C", 0.3352, 0.5027, 0.0133], ["C", 0.5016, 0.8367, 0.0137], ["C", 0.5001, 0.3353, 0.0129], ["C", 0.667, 0.6705, 0.0136], ["C", 0.8334, 0.003, 0.0133], ["C", 0.6682, 0.1693, 0.0133], ["C", 0.8328, 0.5021, 0.0135], ["C", 0.9997, 0.8356, 0.0134], ["C", 0.0013, 0.3371, 0.0135], ["Si", 0.1667, 0.6671, 0.0549], ["Si", 0.3332, 0.0003, 0.0548], ["Si", 0.1664, 0.167, 0.0548], ["Si", 0.3337, 0.5002, 0.0547], ["Si", 0.5005, 0.8339, 0.0549], ["Si", 0.4999, 0.3336, 0.0545], ["Si", 0.6665, 0.6674, 0.0548], ["Si", 0.8331, 0.0003, 0.0546], ["Si", 0.667, 0.167, 0.0547], ["Si", 0.8331, 0.5002, 0.0548], ["Si", 0.9998, 0.8337, 0.0547], ["Si", 0.0001, 0.3337, 0.0548], ["C", 0.1667, 0.5, 0.0686], ["C", 0.3333, 0.8333, 0.0686], ["C", 0.1667, 1.0, 0.0686], ["C", 0.3333, 0.3333, 0.0686], ["C", 0.5, 0.6667, 0.0686], ["C", 0.5, 0.1667, 0.0686], ["C", 0.6667, 0.5, 0.0686], ["C", 0.8333, 0.8333, 0.0686], ["C", 0.6667, 1.0, 0.0686], ["C", 0.8333, 0.3333, 0.0686], ["C", 0.0, 0.6667, 0.0686], ["C", 0.0, 0.1667, 0.0686], ["Si", 0.1667, 0.5, 0.1099], ["Si", 0.3333, 0.8333, 0.1099], ["Si", 0.1667, 1.0, 0.1099], ["Si", 0.3333, 0.3333, 0.1099], ["Si", 0.5, 0.6667, 0.1099], ["Si", 0.5, 0.1667, 0.1099], ["Si", 0.6667, 0.5, 0.1099], ["Si", 0.8333, 0.8333, 0.1099], ["Si", 0.6667, 1.0, 0.1099], ["Si", 0.8333, 0.3333, 0.1099], ["Si", 0.0, 0.6667, 0.1099], ["Si", 0.0, 0.1667, 0.1099], ["C", 0.1667, 0.6667, 0.1237], ["C", 0.3333, 0.0, 0.1237], ["C", 0.1667, 0.1667, 0.1237], ["C", 0.3333, 0.5, 0.1237], ["C", 0.5, 0.8333, 0.1237], ["C", 0.5, 0.3333, 0.1237], ["C", 0.6667, 0.6667, 0.1237], ["C", 0.8333, 0.0, 0.1237], ["C", 0.6667, 0.1667, 0.1237], ["C", 0.8333, 0.5, 0.1237], ["C", 0.0, 0.8333, 0.1237], ["C", 0.0, 0.3333, 0.1237], ["Si", 0.1667, 0.6667, 0.1649], ["Si", 0.3333, 0.0, 0.1649], ["Si", 0.1667, 0.1667, 0.1649], ["Si", 0.3333, 0.5, 0.1649], ["Si", 0.5, 0.8333, 0.1649], ["Si", 0.5, 0.3333, 0.1649], ["Si", 0.6667, 0.6667, 0.1649], ["Si", 0.8333, 0.0, 0.1649], ["Si", 0.6667, 0.1667, 0.1649], ["Si", 0.8333, 0.5, 0.1649], ["Si", 0.0, 0.8333, 0.1649], ["Si", 0.0, 0.3333, 0.1649], ["C", 1.0, 0.5, 0.1785], ["C", 0.1667, 0.8333, 0.1785], ["C", 0.0, 0.0, 0.1785], ["C", 0.1667, 0.3333, 0.1785], ["C", 0.3333, 0.6667, 0.1785], ["C", 0.3333, 0.1667, 0.1785], ["C", 0.5, 0.5, 0.1785], ["C", 0.6667, 0.8333, 0.1785], ["C", 0.5, 1.0, 0.1785], ["C", 0.6667, 0.3333, 0.1785], ["C", 0.8333, 0.6667, 0.1785], ["C", 0.8333, 0.1667, 0.1785], ["Si", 1.0, 0.5, 0.2198], ["Si", 0.1667, 0.8333, 0.2198], ["Si", 0.0, 0.0, 0.2198], ["Si", 0.1667, 0.3333, 0.2198], ["Si", 0.3333, 0.6667, 0.2198], ["Si", 0.3333, 0.1667, 0.2198], ["Si", 0.5, 0.5, 0.2198], ["Si", 0.6667, 0.8333, 0.2198], ["Si", 0.5, 1.0, 0.2198], ["Si", 0.6667, 0.3333, 0.2198], ["Si", 0.8333, 0.6667, 0.2198], ["Si", 0.8333, 0.1667, 0.2198], ["C", 0.1667, 0.6667, 0.2336], ["C", 0.3333, 0.0, 0.2336], ["C", 0.1667, 0.1667, 0.2336], ["C", 0.3333, 0.5, 0.2336], ["C", 0.5, 0.8333, 0.2336], ["C", 0.5, 0.3333, 0.2336], ["C", 0.6667, 0.6667, 0.2336], ["C", 0.8333, 0.0, 0.2336], ["C", 0.6667, 0.1667, 0.2336], ["C", 0.8333, 0.5, 0.2336], ["C", 0.0, 0.8333, 0.2336], ["C", 0.0, 0.3333, 0.2336], ["H", 0.1667, 0.6667, 0.2569], ["H", 0.3333, 0.0, 0.2569], ["H", 0.1667, 0.1667, 0.2569], ["H", 0.3333, 0.5, 0.2569], ["H", 0.5, 0.8333, 0.2569], ["H", 0.5, 0.3333, 0.2569], ["H", 0.6667, 0.6667, 0.2569], ["H", 0.8333, 0.0, 0.2569], ["H", 0.6667, 0.1667, 0.2569], ["H", 0.8333, 0.5, 0.2569], ["H", 0.0, 0.8333, 0.2569], ["H", 0.0, 0.3333, 0.2569], ["Zn", 0.9945, 0.8339, 0.6532], ["O", 0.2744, 0.9273, 0.6951], ["Zn", 0.3424, 0.3394, 0.9464], ["Zn", 0.3332, 0.5006, 0.658], ["Zn", 0.4009, 0.881, 0.7209], ["O", 0.4917, 0.0772, 0.7413], ["O", 0.4463, 0.8357, 0.859], ["O", 0.3154, 0.8445, 0.9171], ["O", 0.9238, 0.3871, 0.8531], ["O", 0.0606, 0.7178, 0.8696], ["Zn", 0.0458, 0.736, 0.8258], ["O", 0.0037, 0.9978, 0.6331], ["Sc", 0.8112, 0.2054, 0.8831], ["O", 0.5068, 0.6935, 0.9091], ["O", 0.5861, 0.4322, 0.8478], ["Zn", 0.1768, 0.6767, 0.9434], ["Zn", 0.1139, 0.4766, 0.8298], ["Sc", 0.9239, 0.7991, 0.888], ["O", 0.1909, 0.6828, 0.8131], ["Zn", 0.8226, 0.4997, 0.9413], ["O", 0.1595, 0.8257, 0.6344], ["O", 0.0656, 0.4208, 0.7881], ["O", 0.7949, 0.8541, 0.9104], ["O", 0.1062, 0.9772, 0.9036], ["Zn", 0.6203, 0.7761, 0.7126], ["Sc", 0.0206, 0.3548, 0.937], ["O", 0.8383, 0.157, 0.633], ["Sc", 0.4873, 0.842, 0.9375], ["O", 0.5919, 0.9116, 0.7964], ["Zn", 0.1568, 0.1753, 0.8904], ["O", 0.2343, 0.7129, 0.7374], ["O", 0.3425, 0.3542, 0.9049], ["Zn", 0.6774, 0.1347, 0.7182], ["Sc", 0.8329, 0.4796, 0.6645], ["O", 0.1658, 0.8357, 0.9643], ["O", 0.8393, 0.5763, 0.8154], ["Zn", 0.3206, 0.5256, 0.8935], ["O", 0.7936, 0.6078, 0.9082], ["O", 0.002, 0.5086, 0.9642], ["O", 0.9424, 0.8199, 0.6921], ["Zn", 0.9757, 0.3274, 0.7032], ["O", 0.5067, 0.6587, 0.6806], ["O", 0.7446, 0.0422, 0.8527], ["O", 0.3449, 0.1603, 0.6352], ["Sc", 0.7881, 0.9602, 0.8169], ["O", 0.847, 0.358, 0.9144], ["O", 0.7838, 0.8725, 0.7376], ["Zn", 0.6607, 0.653, 0.6568], ["O", 0.9495, 0.0835, 0.7902], ["O", 0.7697, 0.8019, 0.8538], ["O", 0.3925, 0.2723, 0.7001], ["Zn", 0.8713, 0.2827, 0.7766], ["O", 0.1701, 0.343, 0.9639], ["Sc", 0.4718, 0.2816, 0.8807], ["O", 0.2972, 0.2717, 0.7966], ["O", 0.994, 0.004, 0.9641], ["Zn", 0.3552, 0.3887, 0.8337], ["O", 0.7795, 0.2853, 0.6849], ["Zn", 0.5405, 0.0834, 0.7822], ["Zn", 0.2188, 0.2857, 0.7072], ["Sc", 0.6447, 0.8594, 0.8808], ["O", 0.2908, 0.1913, 0.8564], ["O", 0.3215, 0.1627, 0.9643], ["Zn", 0.0091, 0.1648, 0.6518], ["O", 0.5752, 0.9389, 0.6976], ["Zn", 0.5209, 0.8325, 0.6588], ["Zn", 0.5789, 0.4293, 0.7173], ["Zn", 0.396, 0.8121, 0.8154], ["O", 0.4099, 0.0192, 0.8156], ["O", 0.6725, 0.3346, 0.9636], ["O", 0.6676, 0.8391, 0.9629], ["O", 0.3261, 0.6683, 0.6358], ["Sc", 0.4299, 0.4576, 0.7712], ["O", 0.9866, 0.4922, 0.6336], ["Sc", 0.0738, 0.7747, 0.7161], ["Zn", 0.7948, 0.5837, 0.7728], ["Zn", 0.1198, 0.2635, 0.7795], ["O", 0.9829, 0.7026, 0.758], ["O", 0.8494, 0.1797, 0.9634], ["O", 0.5032, 0.0039, 0.9643], ["Zn", 0.5406, 0.043, 0.8479], ["O", 0.6631, 0.3261, 0.6338], ["Zn", 0.3223, 0.0917, 0.724], ["Sc", 0.6716, 0.6671, 0.9355], ["O", 0.5013, 0.9959, 0.6359], ["Sc", 0.7406, 0.3707, 0.8337], ["O", 0.1741, 0.3372, 0.6341], ["O", 0.6097, 0.4568, 0.757], ["Sc", 0.2626, 0.9999, 0.9326], ["O", 0.4809, 0.6439, 0.745], ["O", 0.1491, 0.5345, 0.9108], ["O", 0.6671, 0.0185, 0.9122], ["Zn", 0.9479, 0.9818, 0.7126], ["O", 0.0854, 0.9181, 0.81], ["O", 0.4892, 0.4874, 0.6338], ["Zn", 0.4896, 0.327, 0.6581], ["O", 0.011, 0.6031, 0.6886], ["O", 0.4923, 0.5716, 0.8077], ["Sc", 0.68, 0.627, 0.8276], ["Sc", 0.8583, 0.0208, 0.9379], ["O", 0.0232, 0.1657, 0.6932], ["O", 0.8294, 0.6547, 0.6343], ["Zn", 0.2854, 0.5654, 0.7276], ["Zn", 0.6122, 0.1722, 0.9365], ["O", 0.8595, 0.2409, 0.7372], ["Zn", 0.6283, 0.7915, 0.7694], ["O", 0.6672, 0.8226, 0.6341], ["O", 0.5091, 0.5107, 0.9634], ["O", 0.3422, 0.6824, 0.9647], ["Zn", 0.2652, 0.785, 0.8776], ["O", 0.6339, 0.2243, 0.867], ["O", 0.1221, 0.9969, 0.7386], ["O", 0.4491, 0.152, 0.9136], ["O", 0.7098, 0.249, 0.799], ["O", 0.241, 0.3719, 0.7453], ["Zn", 0.6814, 0.1595, 0.653], ["Zn", 0.2686, 0.0902, 0.8187], ["Zn", 0.1198, 0.6265, 0.773], ["Zn", 0.148, 0.6053, 0.6609], ["O", 0.9837, 0.1906, 0.9068], ["O", 0.7784, 0.7802, 0.7936], ["O", 0.8184, 0.6612, 0.9645], ["Zn", 0.3203, 0.9877, 0.6557], ["Sc", 0.9843, 0.912, 0.7738], ["O", 0.1876, 0.4684, 0.6902], ["Zn", 0.9857, 0.5217, 0.8865], ["O", 0.251, 0.4641, 0.8542], ["O", 0.6606, 0.4899, 0.6807]]}, "definitions": "The barrier for holes is the channel's valence edge less the insulator's, and that for electrons is the insulator's conduction edge less the channel's. By our own rule, the glass's valence edge passes over one filled level for every 20 anions, which in oxides usually puts it 0.2 to 0.7 eV under the highest, and with nitrogen can put it further. Its conduction edge passes over up to as many empty levels that are spread over fewer than ten atoms.", "run_times": ["r²SCAN and HSE06 on the channel's crystal (8 atoms): 8 s on 16 vCPUs (Intel Xeon).", "melt, quench and vibrations of the glass with PET-MAD, 6 runs (129 atoms): 2,349 to 2,525 s each on 4 vCPUs (AMD EPYC).", "r²SCAN relaxation of the glass in the DFT code, 6 runs (129 atoms): 140 to 908 s each on 16 vCPUs (AMD EPYC, Intel Xeon).", "levels of the glass in the DFT code, once with HSE06 and twice with dielectric-dependent PBE0, 6 runs (129 atoms): 448 to 1,075 s each on 16 vCPUs (AMD EPYC, Intel Xeon).", "melt and quench of the insulator on the channel with PET-MAD, 10 runs (296 atoms): 788 to 2,627 s each on 16 vCPUs (AMD EPYC, Intel Xeon).", "r²SCAN relaxation of the stack in the DFT code, 10 runs (392 atoms): 225 to 623 s each on 16 vCPUs (AMD EPYC, Intel Xeon)."]}